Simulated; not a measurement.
{"property": "XPS core-level shifts at a defect", "host": "4H-SiC", "formula": "SiC", "space_group": "P6_3mc", "defect": "P on a site of Si next to a vacancy of Si", "symbol": "P_Si–v_Si(-3)", "charge": -3, "series": ["Core-level shifts of P in 4H-SiC", "Core-level shifts of the host's atoms around a guest on a site of Si next to a vacancy of Si in 4H-SiC"], "method": "Every value is calculated by DFT, and not measured, in the plane-wave PAW program VASP 6.6.1. The cell has 160 sites, on a lattice from r²SCAN in our DFT code, with one mean-value k-point, a cutoff of 410 eV and the PAW files C, P_GW and Si_GW. The start is the lowest state of this charge in an earlier search of many sites, shapes and spins, in r²SCAN and HSE06. Its relaxation is in the meta-GGA r²SCAN, as a closed shell. That state's bonds, charges and core levels are used to choose at most three atoms, within 5.5 Å of the defect. On that structure, r²SCAN, the screened hybrid HSE06 and the GGA PBEsol give each one's binding energy as the difference of two total energies (ΔSCF), without and with a whole core hole. Its electron leaves the cell, the valence electrons relax, and the atoms and the other core electrons are held. The hole has no spin, and there is no spin–orbit coupling. Such an energy holds a constant of the PAW file, so only its shift is given, from a reference in the same supercell. Our own code aligns each cell with the perfect one by its far atoms' core levels, and takes out the potential of a charged defect's images, as Kumagai and Oba's point charges (Phys. Rev. B 89, 195205) in the crystal's calculated static permittivity. Bader charges are from critic2, with the smooth valence density summed in the whole density's basins, so they can differ from all-electron ones. The warm-ups start from neutral atoms' density, which in a charged cell draws a harmless warning from VASP's mixer (BRMIX).", "definitions": "A positive shift is to a higher binding energy. It's that between two peaks of one sample, with one Fermi level, in the limit of few defects. A defect that moves the Fermi level also moves all the peaks together, which isn't counted. A charged defect's own potential is counted, with no screening by free carriers or by a nearby defect of the other sign. The initial-state part is from the Kohn–Sham core level in the ground state, and the screening part is the rest, which is negative where the electrons screen the hole better than at the reference. The final state is the one that an SCF with a closed shell reached, and there are no satellites, widths or intensities. Few atoms lie beside a dilute defect, so a shift doesn't show that its peak could be seen. A small v is a vacancy.", "lab_check": "This method missed its lab check, whose mark was a mean miss of 25%. On 36 shifts of a host's atom with one or two known bonds changed, r²SCAN's mean miss was 0.63 eV, or 56% of the measured shifts' mean size (59% in HSE06 and 52% in PBEsol). Of the 34 that were measured at 0.3 eV or more, it gave 33 the right sign and 1 almost no shift, but it gave the smaller shift of Si–H in silicon the wrong sign. All are lines of O, C, Si, Ge or As, so no metal's line was checked, and none was measured at a lone defect in a bulk crystal. They are of the same bond at a surface, at an interface or in a film, where its strain, screening and charge differ. Our shift was too large in 13 of the 14 where our defect was charged (mostly O–H), and too small in 15 of the 22 where it was neutral. On 6 shifts between two forms of a guest, mostly in heavily doped or implanted samples, r²SCAN's mean miss was 2.55 eV (89%), with every sign right. Most of that miss is from two shifts in SiO₂ between forms of opposite charge, which it made about 2.5 times too large.", "known_error": "In our tests in r²SCAN, a cell about twice as large moved 35 shifts at 16 charged defects by a mean 0.02 eV (1.5% of their mean size) and at most 0.08, and 12 shifts at 6 neutral ones by a mean 0.04 eV (6%) and at most 0.15, at a deep defect in silicon. A cutoff of 600 eV with harder PAW files for the light elements moved 20 shifts by a mean 0.01 eV (0.7%). Like atoms' core levels in the perfect cells differ by up to 0.04 eV, and mostly by under 0.01, so a shift of under 0.1 eV means little. Searching 61 defects again, with three times the random moves, found a lower state at 7 of their 183 stable charges (4%).", "notes": ["In our tests on a few gas molecules, the frozen core of this PAW file for P made P 2p shifts about 8% larger than all-electron ΔSCF's in PySCF."], "lines": [{"line": "P 2p", "atom": "P1", "which": "the defect's own P", "neighbours_in_r²SCAN": "4 C at 1.69 to 1.85 Å", "Bader_charge_in_r²SCAN_e": 2.37, "against": "the line of P_Si(+1) in the same crystal", "shift_eV": {"r²SCAN": -2.0, "HSE06": -2.0, "PBEsol": -1.95}, "agreement_between_methods": "The three methods agree on the sign. They span 0.05 eV, or 3% of their mean size.", "parts_in_r²SCAN_eV": {"initial_state": -1.99, "screening": -0.01}, "alignment_and_images_included_in_r²SCAN_eV": -1.44, "reference_sites_in_r²SCAN": [{"neighbours": "4 C at 1.82 Å", "Bader_charge_e": 2.33}]}, {"line": "C 1s", "atom": "C2", "which": "the C whose bonds the defect changes most, or one of several such, which is on or near a site of its own, 1.7 Å from the nearest part of the defect", "neighbours_in_r²SCAN": "1 P at 1.69 Å and 2 Si at 1.81 Å", "Bader_charge_in_r²SCAN_e": -2.45, "against": "the line of C on the same kind of site in the perfect crystal", "shift_eV": {"r²SCAN": -2.09, "HSE06": -2.14, "PBEsol": -2.0}, "shift_from_the_mean_line_of_all_its_sites_eV": {"r²SCAN": -2.11, "HSE06": -2.17, "PBEsol": -2.03}, "agreement_between_methods": "The three methods agree on the sign. They span 0.14 eV, or 7% of their mean size.", "parts_in_r²SCAN_eV": {"initial_state": -1.96, "screening": -0.13}, "alignment_and_images_included_in_r²SCAN_eV": -1.11, "reference_sites_in_r²SCAN": [{"is_this_atom's": true, "share": 0.5, "neighbours": "4 Si at 1.88 to 1.90 Å", "Bader_charge_e": -2.73, "shift_from_the_mean_eV": -0.03}, {"share": 0.5, "neighbours": "4 Si at 1.89 Å", "Bader_charge_e": -2.73, "shift_from_the_mean_eV": 0.03}]}, {"line": "C 1s", "atom": "C7", "which": "of the C at and around the defect, the one with the largest initial-state shift, which is on or near a site of its own, 2.1 Å from the nearest part of the defect", "neighbours_in_r²SCAN": "3 Si at 1.77 Å", "Bader_charge_in_r²SCAN_e": -2.65, "against": "the line of C on the same kind of site in the perfect crystal", "shift_eV": {"r²SCAN": -3.04, "HSE06": -3.09, "PBEsol": -2.89}, "shift_from_the_mean_line_of_all_its_sites_eV": {"r²SCAN": -3.07, "HSE06": -3.12, "PBEsol": -2.92}, "agreement_between_methods": "The three methods agree on the sign. They span 0.20 eV, or 7% of their mean size.", "parts_in_r²SCAN_eV": {"initial_state": -2.9, "screening": -0.14}, "alignment_and_images_included_in_r²SCAN_eV": -1.08, "reference_sites_in_r²SCAN": [{"is_this_atom's": true, "share": 0.5, "neighbours": "4 Si at 1.88 to 1.90 Å", "Bader_charge_e": -2.73, "shift_from_the_mean_eV": -0.03}, {"share": 0.5, "neighbours": "4 Si at 1.89 Å", "Bader_charge_e": -2.73, "shift_from_the_mean_eV": 0.03}]}], "structure_in_r²SCAN": {"shape": "One P lies on a 4-fold site of Si, with 4 C at 1.69 to 1.85 Å. A 4-fold site of Si is empty, 3.06 Å from the P. The empty site of Si is of kind 1 of 2, which has 4 C at 1.88 to 1.89 Å in the perfect crystal. The site of Si that holds P is of kind 2 of 2, which has 4 C at 1.89 to 1.90 Å in the perfect crystal.", "largest_force_eV_per_Å": 0.03, "triplet_above_the_closed_shell_at_this_structure_and_k_point_eV": 1.44, "nearest_and_most_shifted_atoms": {"columns": "atom, x, y and z (Å from the defect's middle), Bader charge (e), and initial-state shift (eV; C 1s, P 2p and Si 2p) from its own site in the perfect crystal, or for one of the defect's own atoms from its reference", "rows": ["P1 0.780 0.450 -1.237 +2.37 -1.99", "C2 0.962 0.555 0.444 -2.45 -1.96", "C3 2.254 -0.432 -1.918 -2.51 -0.28", "C4 0.753 2.169 -1.917 -2.50 -0.28", "C5 -0.717 -0.414 -1.901 -2.46 -0.70", "C6 -0.778 -0.448 3.306 -2.63 -2.70", "C7 -2.474 0.528 0.545 -2.65 -2.90", "C8 -0.778 -2.410 0.544 -2.65 -2.88", "Si9 0.751 2.182 1.204 +2.75 -1.23", "Si10 2.267 -0.442 1.204 +2.75 -1.23", "Si11 -2.321 2.157 1.222 +2.75 -1.55", "Si12 -2.314 0.451 -1.214 +2.72 -1.51", "Si13 -3.810 -0.427 1.217 +2.75 -1.53", "Si14 -2.273 -3.087 1.217 +2.75 -1.53", "Si15 -0.766 -2.231 -1.215 +2.72 -1.50", "Si16 0.711 -3.090 1.222 +2.75 -1.55"]}, "references": {"P_Si(+1)": "One P lies on a 4-fold site of Si, with 4 C at 1.82 Å. The site of Si that holds P is of kind 1 of 2, which has 4 C at 1.88 to 1.89 Å in the perfect crystal."}, "primitive_cell_Å": ["3.0779 0.0000 0.0000", "-1.5390 2.6655 0.0000", "0.0000 0.0000 10.0772"], "supercell_matrix": [[0, 4, 0], [2, -1, -1], [-5, -2, 0]], "nearest_image_Å": 12.3}, "run_times": ["r²SCAN relaxation in VASP, with core levels and a triplet's single point, 2 runs (159 to 160 atoms): 224 to 384 s each on 16 vCPUs (AMD EPYC, Intel Xeon).", "r²SCAN relaxation of the perfect cell in VASP, with core levels and Bader charges (160 atoms): 369 s on 16 vCPUs (AMD EPYC).", "r²SCAN single point in VASP, and its Bader charges in critic2, 3 runs (159 to 160 atoms): 125 to 301 s each on 16 vCPUs (AMD EPYC).", "r²SCAN single points without a core hole and with each, in VASP, from a semilocal warm-up, 3 runs (159 to 160 atoms): 296 to 752 s each on 16 vCPUs (AMD EPYC).", "HSE06 single point without a core hole, in VASP, from a semilocal warm-up, 3 runs (159 to 160 atoms): 537 to 727 s each on 16 vCPUs (AMD EPYC).", "HSE06 single point with a core hole, in VASP, from a semilocal warm-up, 6 runs (159 to 160 atoms): 508 to 896 s each on 16 vCPUs (AMD EPYC, Intel Xeon).", "PBEsol single points without a core hole and with each, in VASP, from a semilocal warm-up, 3 runs (159 to 160 atoms): 174 to 249 s each on 16 vCPUs (AMD EPYC).", "PBEsol single point without a core hole, in VASP, from a semilocal warm-up (160 atoms): 72 s on 16 vCPUs (AMD EPYC)."]}